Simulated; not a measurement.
{"formula": "TaFe6P4", "space_group": "P-6m2", "property": "magnetocrystalline anisotropy and orbital moments", "method": {"name": "r²SCAN with spin–orbit coupling, in the projected form, by second variation, summed by tetrahedra, without the spins' canting", "program": "dft", "known_error": "On 20 ferromagnetic metals in our tests, given their measured structures and orders, it had the measured easy direction for 16 and the anisotropy constant within a factor of two for 10, but another order can reverse its sign. r²SCAN has no unique form for spins that can tilt. On 60 random magnets with small cells, in the DFT code but with smearing, older PAW data and coarser k-meshes, the spin–orbit part in its multicollinear form, which we trust less, differed from the projected form's by a median of 21%, and had the other sign for 6."}, "notes": ["With so heavy an element, second variation can be a third off a self-consistent result.", "The anisotropy is for 0 K, and includes the dipolar energy. We haven't tested the orbital moments against measurements.", "The remaining notes are on the crystal's structure and ground state.", "r²SCAN puts the magnetic metals Cr, Fe and Co too low in energy beside many of their compounds, so one that has been made can seem unstable, most of all where that element is among its competing phases.", "r²SCAN can give a metal moments that are too large, or that the real one lacks, and can choose the wrong order."], "caution": "The crystal's structure or ground state is in some doubt; see the notes after the results.", "structure": {"cell": {"a": 6.519, "c": 3.478}, "sites": [["Ta", "1a", 0, 0, 0], ["Fe", "3j", 0.5397, 0.4603, 0], ["Fe", "3k", 0.1994, 0.8006, 0.5], ["P", "1c", "1/3", "2/3", 0], ["P", "3k", 0.8189, 0.1811, 0.5]], "relaxed_in": "r²SCAN", "starting_structure": "a guess, made by putting other elements into another crystal's structure, and relaxing or resizing it with learned potentials"}, "values": {"anisotropy_constant_MJ_per_m3": -1.46, "anisotropy_energy_meV_per_magnetic_atom": -0.19, "easy_plane_at_right_angles_to": "c", "direction_is_clear_of_the_k_point_error": true, "orbital_moments_μB": {"spins along c": {"Ta": -0.016, "Fe1": 0.047, "Fe2": 0.034}, "spins along a": {"Ta": -0.014, "Fe1": 0.049, "Fe2": 0.041}}}, "ground_state": {"method": "r²SCAN", "program": "dft", "energy_above_hull_meV_per_atom": 88, "magnetic_order": "antiferromagnetic"}, "notes_on_the_results": {"notes": ["In the calculated order, spins are parallel out to 2.62 Å, and opposed in half of the Fe1–Fe2 pairs at 2.69 Å and in all of the Fe1–Fe1 pairs at 3.48 Å. An element's sites are numbered as they come in the structure. The real crystal's pattern can be another.", "Spin–orbit coupling is added to the collinear state by second variation. In r²SCAN the spin moments within atomic spheres are Ta ±0.22, Fe1 ±2.06, Fe2 ±1.26, P1 ±0.04 μB.", "The spins lie in the plane at right angles to c. Along c they cost 0.195 meV per magnetic atom more, so K = −1.46 MJ/m³, to within about 0.17 from the k-points and how they are summed.", "In meV per magnetic atom, the energy along a less that along c is made of −0.119 from spin–orbit coupling in second variation with smearing, −0.046 from removing the smearing and −0.030 from the dipolar fields between the atoms (without a sample's shape). Half the change in each element's spin–orbit energy is Ta −0.063, Fe −0.054, P −0.002. That splits what two elements cause together equally between them, and would add up to the first part if second order were exact.", "Orbital moments are means over a site's atoms, projected on orthogonalised (Löwdin) atomic orbitals, in second variation, and positive where parallel to the atom's spin.", "The dipolar part is summed over the spin density of the run without spin–orbit coupling. It leaves out each atom's field on itself, taking an atom to be all the points that lie nearest to it. With touching spheres as the atoms, it would be −0.029 meV per magnetic atom, in place of −0.030.", "In its projected form, r²SCAN sees the spin density only along the direction that is being tested, so a tilt of the spins away from that direction has no exchange field. Symmetry lets the spins cant when they lie along some of these directions. The projected form leaves out the energy of that canting, which can exceed the whole anisotropy, and reverse its sign.", "The finest k-mesh has 4,860 points. The directions' energies are summed on it by tetrahedra, which have no smearing but converge more slowly with the k-mesh. The density, the spin and orbital moments and the elements' shares have a Gaussian smearing of 0.1 eV. The PAW data and the cutoff, of 561 eV, are the defaults of the DFT code.", "The remaining notes are on the crystal's structure and ground state.", "In its magnetic order, a distortion shifts atoms by up to 0.06 Å, which is averaged out in the structure that is given."]}, "run_times": {"this_property": ["r²SCAN single point (22 atoms, 180 k-points, spin-polarised): 2.3 min on 8 vCPUs (Intel Xeon).", "NumPy and SciPy, dipolar sum over the spin density: 17 s on 8 vCPUs (Intel Xeon).", "r²SCAN single point with force-theorem magnetic anisotropy, continued from the converged state, 2 runs (22 atoms, 180 k-points, spin-polarised): 23 min (1,440-point k-mesh for the non-self-consistent bands) and 49 min (4,860-point k-mesh for the non-self-consistent bands) on 8 vCPUs (Intel Xeon).", "Together these used 9.9 vCPU-hours."]}}